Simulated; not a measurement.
{"formula": "ZnAl2GeN4", "space_group": "I-42m", "property": "point defect", "of": {"defect": "Li on Zn's site"}, "method": {"name": "r²SCAN supercell at one k-point, searched from several starting structures in PBEsol, corrected for its size, and set against HSE06's band edges", "program": "VASP 6.6.1, with our DFT code for the band edges and the permittivity, and pydefect 0.10.1 for the correction", "known_error": "Twenty-four acceptors' levels were 0.26 eV from measured ones on average, and mostly too deep, and localised holes were up to 0.8 eV too deep; formation energies were 0.5 eV off for Schottky and Frenkel pairs, nearly all in halides, and a like calculation of neutral oxygen vacancies was 0.8 eV off."}, "notes": ["Charges from +1 to −1 were calculated, in a supercell of 80 atoms whose images lie 9.8 Å apart. There, at one mean-value k-point, away from Γ, VASP relaxed nine defect structures with PBEsol, and then, with r²SCAN, the best at each charge that the defect held. A relaxation stops, often at its first step in the second functional, once it is predicted to gain under 4 meV more in the first or 8 meV in the second, and that gain is counted. One that runs out of steps may have up to 50 meV left. The size correction (after Kumagai and Oba) uses a static permittivity of 8.8 to 9.0 by axis.", "The remaining notes are on the crystal's structure and ground state.", "The gap in r²SCAN is typically 20 to 30% too narrow, by our tests."], "caution": "Some of these results are doubtful; see the notes after them.", "values": {"host_band_gap_eV": 4.23, "stable_charges": [0, -1], "further_charges_may_be_stable": true, "transition_levels": [{"charges": "0/-1", "above_valence_band_eV": 0.95, "below_conduction_band_eV": 3.28, "kind": "hole localised at the defect"}], "formation_energy_with_fermi_level_at_valence_band_top_eV": {"0": 2.29, "-1": 3.24}, "formation_energy_with_fermi_level_in_mid_gap_eV": 1.12, "growth_for_these_energies": {"chemical_potentials_from_elements_at_0_K_eV": {"Li": -0.93, "Zn": 0.0}, "in_equilibrium_with": ["the phases into which the crystal would decompose, in its place", "elemental Ge", "elemental Zn", "solid ZnGeN₂ from the Materials Project", "solid LiZn₁₃ from the Materials Project"]}, "unpaired_electrons": {"0": 1, "-1": 0}, "capture_of_a_carrier": {"charge_before": 0, "captures": "electron", "zero_phonon_line_eV": 3.28, "relaxation_energy_eV": 0.76, "mean_phonon_energy_meV": 67, "huang_rhys_factor": 11.3, "classical_barrier_to_nonradiative_capture_eV": 2.11, "emission_peak_if_radiative_eV": 2.53, "emission_width_at_300_K_eV": 0.57}}, "structure": {"cell": {"a": 4.462, "c": 8.725}, "sites": [["Zn", "2a", 0, 0, 0], ["Al", "4d", 0, 0.5, 0.25], ["Ge", "2b", 0, 0, 0.5], ["N", "8i", 0.2334, 0.2334, 0.3693]], "relaxed_in": "r²SCAN", "starting_structure": "a calculated one from the Alexandria database"}, "ground_state": {"method": "r²SCAN", "program": "our DFT code", "energy_above_hull_meV_per_atom": 9, "magnetic_order": "none"}, "notes_on_the_results": {"notes": ["Aligned by the mean electrostatic potential, HSE06's valence-band top lies 0.66 eV below r²SCAN's, and its conduction-band bottom 0.15 eV above r²SCAN's, whose gap is 3.41 eV with the supercell's settings. Unless it is said below, a deep level stays put while those edges move, so its depth changes by that edge's shift.", "At the level (0/−1) the hole is localised on a single N (one with 2 Al, 1 Ge and 1 Li neighbours). Its energy is taken from the orbital that it empties, in the distorted cell with that orbital filled, since r²SCAN would spread it out, and moves with the valence-band top from r²SCAN to HSE06. It isn't known whether the defect can turn positive, since no starting structure put a second hole into the first one's distortion.", "At a charge of −1, it has 4 N at 2.02 to 2.05 Å, where Zn had 4 N at 2.03 Å. At a charge of 0 the defect has the localised hole. 61% of its orbital is on one N, with 12% on another N nearby. The first N's bond to Ge, of 1.84 Å, lengthens by 0.04 Å, its 2 bonds to Al, of 1.86 Å, lengthen by 0.06 Å, and its bond to Li, of 2.05 Å, lengthens by 0.30 Å.", "By these energies the crystal can't form from N₂ at 1000 K and 1 bar (−1.03 eV for N), so, of the growths that its competing phases allow, the one that needs the least of that gas is taken, whether or not it is the best. These energies put the crystal 9 meV per atom above its competing phases of other formulas, which is within the functional's error, so it is taken as level with them, which narrows the chemical potentials' range or fixes them.", "At a charge of 0 the defect can capture an electron from the conduction-band bottom, which frees 3.28 eV. The atoms then move, by 1.4 amu^½ Å in mass-weighted distance, and give 0.76 eV to phonons, so the emission peaks at 2.53 eV. Of that relaxation, 0.18 eV is the correction for the cell's size, mostly for the ions' polarisation beyond it. The motion and its forces are only those within the cell. By the forces that set off that motion, the phonons' mean energy is 67 meV, and so the Huang–Rhys factor is 11. That makes the band 0.53 eV wide at half its height in the cold, and 0.57 eV at 300 K. The two states' parabolas cross 2.1 eV up, which is the classical barrier to capture without light. Any error in HSE06's gap passes into these energies. Stiff modes rule the phonons' mean energy, so the Huang–Rhys factor is a lower bound. In our tests in GaN, this method's emission peaks were 0.15 to 0.9 eV too low.", "Whether the perfect crystal traps a hole as deeply isn't known.", "With the Fermi level at the valence-band top, the formation energy is 4.00 eV at a charge of +1. By these runs that charge is never stable, and in a larger cell the defect may not keep it.", "With the Fermi level less than 0.99 eV below the conduction-band bottom its energy is below zero, so it would form until it had pushed the Fermi level back.", "Only the nearest neighbours are listed, so longer bonds may be left out. HSE06 often makes so wide a gap too narrow, by a few tenths of an eV or, in the widest, by over 2 eV, so levels may lie further from one edge or both than is given, and one just inside the true gap may be missed. The edges' error also passes into the formation energies of charged states, and of those with a shallow or localised carrier."]}, "run_times": {"this_property": ["Our DFT code, r²SCAN single point (8 atoms, 5×5×5 k-mesh): 6 s on 4 vCPUs (Intel Xeon Platinum 8259CL).", "Our DFT code, HSE06 single point (8 atoms, 75 k-points): 10 s on 16 vCPUs (AMD EPYC).", "Our DFT code, r²SCAN single point with band energies (8 atoms, 245 k-points, bands at 4 k-points): 5 s on 4 vCPUs (Intel Xeon 6975P-C).", "Our DFT code, r²SCAN DFPT Γ-point phonons, permittivity and Born charges with their ground state (8 atoms, 5×5×5 k-mesh, further k-points of its own for the field's response): 36 s on 4 vCPUs (Intel Xeon Platinum 8375C).", "pydefect, finite-size charge corrections, 11 runs: 2 to 3 s each on 4 vCPUs, summing to 24 s.", "Its runs, timed or not, include those on the perfect crystal, and any on an element, but not those behind its hull of competing phases."]}}